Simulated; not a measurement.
{"formula": "SiCl4", "space_group": "P2_1/c", "property": "orbital make-up of the electronic states", "method": {"name": "r²SCAN+rVV10, with Löwdin's projections of the states", "program": "our DFT code", "known_error": "In our tests on 61 crystals, our DFT code and VASP agreed within 0.05 eV on a centre and 1 point on a share nine times in ten, but another choice of orbitals often changes a share by 10 to 60% of itself, and typically moves a centre by 0.1 eV, or by 0.3 for an early metal's d and 0.7 for a metal's p."}, "notes": ["Our DFT code projects the states on free atoms' orbitals, made orthogonal by Löwdin's method, and our own script averages over energy, so counts and shares are approximate.", "A shell's centre is the mean energy of the middle 80% of its filled states, over all its element's atoms, and its marks are the means around their 10% and 90% points. Its count includes its share of the bonds, so a formally empty shell has one too.", "Energies are from the valence-band top, and states are counted down to −17 eV. A shell may have gaps between its marks, so its centre is a mean and needn't be a level. Weight in a distant band can pull a mark far out, and the centre too.", "The shares of the highest filled and the lowest empty state are means over any states that are degenerate with them. Those within 0.3 eV can differ, since a flatter band nearby can outweigh that state.", "The remaining notes are on the crystal's structure and ground state.", "In a crystal of molecules, the gap in r²SCAN+rVV10 was typically 35 to 45% narrower than by G₀W₀ in our tests."], "caution": "Some of these results are doubtful; see the notes after them.", "structure": {"cell": {"a": 9.422, "b": 6.268, "c": 9.489, "beta": 102.29}, "sites": [["Si", "4e", 0.2485, 0.0746, 0.3615], ["Cl", "4e", 0.075, 0.0715, 0.1941], ["Cl", "4e", 0.1969, 0.5768, 0.0319], ["Cl", "4e", 0.3065, 0.1206, 0.9159], ["Cl", "4e", 0.4166, 0.5775, 0.8034]], "relaxed_in": "r²SCAN+rVV10", "starting_structure": "a calculated one from the Materials Project"}, "values": {"filled_shells": {"Si 3p": {"electrons_per_atom": 1.9, "centre_eV": null, "lower_mark_eV": null, "upper_mark_eV": -2.9}, "Cl 3p": {"electrons_per_atom": 5.3, "centre_eV": -1.53, "lower_mark_eV": -4.1, "upper_mark_eV": -0.2}}, "shares_within_0.3_eV_of_the_valence_band_top_percent": {"Cl 3p": 100}, "shares_within_0.3_eV_of_the_conduction_band_bottom_percent": {"Cl 3p": 35, "Si 3p": 2, "the rest": 63}, "shares_of_the_highest_filled_state_percent": {"Cl 3p": 100}, "shares_of_the_lowest_empty_state_percent": {"Cl 3p": 31, "Si 3p": 1, "the rest": 68}}, "ground_state": {"method": "r²SCAN+rVV10", "program": "our DFT code", "energy_above_hull_meV_per_atom": 0, "magnetic_order": "none"}, "notes_on_the_results": {"notes": ["Part of Si 3p lies far down, among the s bands, which pull its lower mark down to −14.1 eV, and can pull its centre too, which comes out at −7.44 eV, so neither is given as a value.", "The rest of the states lies in shells that aren't named, such as most elements' outer s, or in no orbital, as between the atoms. At the conduction-band bottom it is so large that the named shells are a poor description."]}, "run_times": {"this_property": ["Our DFT code, r²SCAN+rVV10 single point with density of states (20 atoms, 36 k-points, 324-point k-mesh for the density of states): 35 s on 16 vCPUs (AMD EPYC)."]}}